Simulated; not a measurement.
{"formula": "TiGeSe", "space_group": "P4/nmm", "property": "relaxed structure and formation energy", "method": {"name": "r²SCAN", "program": "dft", "known_error": "On compounds other than oxides and halides in our tests, it missed measured formation enthalpies by 0.06 eV per atom and volumes by 1.6% on average. Its competing phases and elements may have used any of our builds. Put on one zero, their energies agreed within 0.13 meV per atom in nine of ten, but about one magnetic run in fifty ended in another state."}, "notes": ["A learned potential took the relaxation's first steps, and DFT finished it. No distortion of lower symmetry was looked for, except any that an order of spins or orbitals brings, so the crystal may be unstable against one.", "The hull is built from a list of measured and predicted phases of these elements, in the same method. Most of those were relaxed by a learned potential and then loosely by DFT, which in a few left the potential's cell as it was.", "In our tests the cohesive energies of 22 transition metals missed by 0.4 eV per atom on average, and a compound carries its elements' errors in proportion.", "Our list of phases has no other structure of this formula, so none was compared."], "caution": "Some of these results are doubtful; see the notes after them.", "structure": {"origin_choice": 2, "cell": {"a": 3.598, "c": 7.914}, "sites": [["Ti", "2c", 0.25, 0.25, 0.2623], ["Ge", "2a", 0.75, 0.25, 0], ["Se", "2c", 0.25, 0.25, 0.6221]], "relaxed_in": "r²SCAN", "before_relaxation": {"source": "a calculated one from the Alexandria database", "space_group": "P4/nmm", "origin_choice": 2, "cell": {"a": 3.622, "c": 7.907}, "sites": [["Ti", "2c", 0.25, 0.25, 0.2636], ["Ge", "2a", 0.75, 0.25, 0], ["Se", "2c", 0.25, 0.25, 0.6205]]}}, "values": {"formation_energy_eV_per_atom": -0.856, "energy_above_hull_meV_per_atom": 51, "cohesive_energy_eV_per_atom": 4.55, "band_gap_eV": 0.0, "states_at_fermi_level_per_eV_per_atom": 0.24, "unenhanced_sommerfeld_coefficient_mJ_per_K2_per_mol_of_atoms": 0.56, "density_g_per_cm3": 6.47, "volume_Å3_per_atom": 17.08, "magnetic_order": "none", "dimensions_of_bonding": 3, "is_polar": false, "nearest_neighbours_Å": {"Ge–Ge": 2.54, "Ti–Se": 2.7}, "neighbours": {"Ti": "5 Se (4 at 2.70 and 1 at 2.85 Å) and 4 Ge at 2.75 Å", "Ge": "4 Ge at 2.54 Å and 4 Ti at 2.75 Å", "Se": "5 Ti (4 at 2.70 and 1 at 2.85 Å) [SeTi₅ square pyramid]"}, "shortest_distances_of_other_pairs_Å": {"Ti–Ti": 3.6}, "lowest_mixture_of_other_formulas": [{"formula": "Ti3Se4", "space_group": "P6_3/m", "share_of_atoms": 0.583, "formation_energy_eV_per_atom": -1.366, "structure_is_from": "the Materials Project"}, {"formula": "Ge", "share_of_atoms": 0.267}, {"formula": "Ti5Ge4", "space_group": "Pnma", "share_of_atoms": 0.15, "formation_energy_eV_per_atom": -0.737, "structure_is_from": "the Materials Project"}], "energy_above_that_mixture_meV_per_atom": 51}, "notes_on_the_results": {"notes": ["The states at the Fermi level are averaged over about 0.1 eV. Its bands overlap so little that this average may be what gives it most of them, so they and the Sommerfeld coefficient are only rough.", "Through its 5 Se, Ti shares edges with 8 Ti, and corners with 4 Ti (Ti–Se–Ti 140°). That count leaves out Ge.", "The formation energy is relative to ω-Ti (lower in r²SCAN than its usual form), diamond Ge and trigonal Se.", "The relaxed crystal is itself among the listed phases, one built by analogy with a form of HfGeSe.", "No lower state came from starting with parallel spins.", "It has no gap, as the valence and conduction bands overlap, by at least 0.19 eV."]}, "run_times": {"relaxation_and_ground_state": ["The learned potential PET-MAD, first guess at the structure, which DFT may not use (6 atoms): 12 s on 4 vCPUs (AMD EPYC).", "r²SCAN single point, 5 runs (6 atoms): from 7 s (294 k-points, light settings) to 13 s (968 k-points) on 4 vCPUs (AMD EPYC), summing to 47 s.", "r²SCAN relaxation (6 atoms, 384 k-points, 6 steps): 15 s on 4 vCPUs (AMD EPYC).", "r²SCAN single point with band energies, 3 runs (6 atoms, 432 k-points): from 8 s (bands at 36 k-points) to 17 s (bands at 205 k-points) on 4 vCPUs (AMD EPYC), summing to 35 s.", "r²SCAN single point with band energies (6 atoms, 432 k-points, bands at 616 k-points): 13 s on 16 vCPUs (AMD EPYC).", "Together these used 11 vCPU-minutes."]}}